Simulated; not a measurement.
{"what": "Modifying a surface, as before an etch: added HBr, on bare GaN(10-10)", "coverage": "6 HBr molecules in the cell, which is 6.1 per nm², or 1 for each (1×1) cell of the unreconstructed face", "series": "The coverage changes, through 1, 2, 3, 4, 6 and 9 in the cell.", "method": "Plane-wave PAW DFT in our DFT code, with a smooth cutoff centred on 570 eV, a Γ-centred 2×2 mesh, a dipole correction, and Gaussian smearing of 0.02 eV, extrapolated to zero. Slabs and gases were relaxed in r²SCAN+rVV10. RPBE, rev-vdW-DF2 and HSE06 are single points on the r²SCAN+rVV10 structures and lattice, and of those only rev-vdW-DF2 has dispersion. The cell keeps the untreated lattice, so a modified layer can be strained. Energies have no zero-point, thermal or spin–orbit terms, and none is a barrier. Each slab's energy had a search for lower electronic states, spin-polarised ones included (a lighter one in HSE06). Each gas is the lowest of a few shapes, in each functional's own lowest spin, which needn't be the measured ground state.", "starting_surface": "Ga₄₈N₄₈, over 98.6 Å². The slab was cut from the bulk crystal, with 4 bilayers and a bare, relaxed back. The lowest 2 are held.", "search": "Basin hopping with short anneals, on the learned potentials PET-MAD-XS and PET-MAD-S (1.6), which have no spin, tried 19,632 structures, with the added atoms on the surface, in its bonds and beneath it. The lowest structures on like materials, from other starting surfaces, at a lower coverage (repeated at other sites), at a neighbouring coverage (after a further search) and with other added elements were also tried here, first on a learned potential. The surface's own atoms could move, but none was added or lost. A structure didn't count if a molecule had come off (but for a hydride that hydrogen bonds hold), if two like added atoms had bonded, if one lay among the held atoms, or if it stood over 6 Å above the starting top. DFT calculated 16 of them and relaxed 2, with PET-MAD-S choosing the optimiser's steps. The lowest in this cell needn't be the real surface's form, nor one that it can reach.", "known_errors": "This surface's values haven't been checked against measurements. On elemental metals, r²SCAN+rVV10 overbound 14 measured adatoms by a mean 12% of their bonds (0.41 eV), and RPBE erred by 5%. Against nine measured enthalpies of reactions among main-group gases, the bare electronic energies were off by a mean 2% (0.16 eV) in r²SCAN+rVV10, 8% in RPBE, 5% in rev-vdW-DF2 and 2% in HSE06. Against four of tungsten's fluorides, which also lack spin–orbit coupling, r²SCAN+rVV10 overbound by a mean 7% (0.9 eV). Removal energies haven't been checked against measurements, and aren't etch rates. They can jump by several eV between coverages, with how well the hole heals. Of about 1,600 whose remaining atoms another calculation also reached, a fifth were over 10% lower with the rest in its lowest known form. RPBE's removal energies can be far below the others'. In one test each on Si, TiN and HfO₂, relaxing the slabs in RPBE at its own volume raised them by 1, 5 and 19% (up to 0.65 eV), which closed under a fifth of that difference. A second search, twice as hard and from another seed, ended over 0.05 eV a cell above or below the first in 3 of 78 plain overlayers, and in 33 of 76 rebuilt layers. Those 33 differed by a median 3% of the mean reaction energy (0.04 eV), and four by over 10%. On the same structures and one k-point, VASP differed from our DFT code by a mean 0.7% in both 173 reaction energies (0.01 eV) and 100 removal energies (0.03 eV).", "lowest_structure_in_r²SCAN+rVV10": "The added atoms lie on the surface, and break none of its back bonds. Still whole: 0 of the 6 HBr.", "reaction_energies_eV (negative is downhill)": [{"reaction": "HBr(g) → HBr(surface, split or whole)", "mean_from_the_starting_surface": {"r²SCAN+rVV10": -3.0, "RPBE": -2.18, "rev-vdW-DF2": -2.73, "HSE06": -2.72}, "methods_on_its_sign": "they agree", "mean_from_4_to_6_in_the_cell": {"r²SCAN+rVV10": -2.25, "RPBE": -1.29, "rev-vdW-DF2": -2.0, "HSE06": -1.93}}], "taking_off_an_atom": {"about": "The energy to take one atom of the surface into the gas, alone or with ligands from within 5 Å. PET-MAD-S ranked up to 12 unlike atoms that have enough within that reach, mostly with only their own and the nearest others, and DFT relaxed what the easiest of those left behind. That had no further search, so each value is an upper bound on its reaction's energy in this cell. A lone atom was taken from a modified site. Bonds and moves are net changes, since a like atom can drop into the hole. Only these products were tried.", "from_this_surface": [{"leaves_as": "GaBr₃(g)", "its_unpaired_electrons_in_r²SCAN+rVV10": 0, "energy_eV": {"r²SCAN+rVV10": 4.96, "RPBE": 2.35, "rev-vdW-DF2": 4.37, "HSE06": 3.93}, "methods_on_the_sign": "they agree", "bonds_cut": {"Ga–N": 3, "Ga–Br": 2}, "its_ligands": "It had 1 of its 3 ligands, and took 2 from other atoms.", "atoms_tried": 3, "largest_move_of_the_rest_Å": 1.53}, {"leaves_as": "NH₃(g)", "its_unpaired_electrons_in_r²SCAN+rVV10": 0, "energy_eV": {"r²SCAN+rVV10": 3.89, "RPBE": 2.86, "rev-vdW-DF2": 3.54, "HSE06": 3.78}, "methods_on_the_sign": "they agree", "bonds_cut": {"Ga–N": 3, "N–H": 2}, "net_bonds_gained_by_the_rest": {"Ga–Br": 4}, "its_ligands": "It had 1 of its 3 ligands, and took 2 from other atoms.", "atoms_tried": 3, "largest_move_of_the_rest_Å": 2.55}]}, "the_modified_layer": {"about": "All in r²SCAN+rVV10, as means over each group. For the surface's own atoms, two numbers are the values before and after the modification. Bonds are judged by distance. A back bond joins two of the starting surface's atoms, other than H and terminal groups, and counts as broken once it's 25% longer or another atom has gone into it. ICOHP (more negative for a stronger covalent bond, and not a bond energy) and the bond order ICOBI come from our DFT code's own, still provisional projection, and compare only between bonds of the same elements. Bader's charges are left out where their basins are in doubt. Löwdin's depend on the projection, and show only trends.", "added_atoms": [{"atoms": "6 Br, bonded to 1 Ga", "height_over_those_Å": 2.21, "Bader_charge_e": -0.54, "Löwdin_charge_e": -0.19, "Br–Ga": {"length_Å": 2.314, "ICOHP_eV": -6.45, "ICOBI": 0.91}}, {"atoms": "6 H, bonded to 1 N", "height_over_those_Å": 0.97, "Bader_charge_e": 0.41, "Löwdin_charge_e": 0.32, "H–N": {"length_Å": 1.026, "ICOHP_eV": -8.58, "ICOBI": 0.82}}], "lowest_and_highest_added_atom_over_the_starting_top_Å": [0.83, 2.34], "mean_distance_to_the_nearest_like_added_atom_Å": {"H": 3.18, "Br": 3.31}, "the_surface's_atoms": [{"atoms": "6 Ga, bonded to 1 Br of the added atoms", "rise_Å": 0.31, "Bader_charge_e": [1.55, 1.61], "change_of_Löwdin_charge_e": -0.16, "back_bonds_an_atom": {"before": 3.0, "kept": 3.0}, "kept_back_bonds": {"to": "N", "length_Å": [1.867, 1.947], "ICOHP_eV": [-6.69, -5.43], "ICOBI": [0.85, 0.645]}}, {"atoms": "6 N, bonded to 1 H of the added atoms", "rise_Å": -0.07, "Bader_charge_e": [-1.59, -1.52], "change_of_Löwdin_charge_e": 0.04, "back_bonds_an_atom": {"before": 3.0, "kept": 3.0}, "kept_back_bonds": {"to": "Ga", "length_Å": [1.858, 1.934], "ICOHP_eV": [-7.05, -5.64], "ICOBI": [0.867, 0.65]}}], "broken_back_bonds_in_the_cell": 0}, "levels_eV": {"about": "The edges are the highest filled and lowest empty levels on the mesh, from the vacuum over the top face. The whole slab's are often states of its untreated back, so the upper half's take only levels with a third or more of their weight above about the starting slab's middle, and can jump by 1 eV or more as a level crosses that share. They are a thin slab's, which may be surface states, and aren't the bulk's ionisation energy or electron affinity.", "edges": {"r²SCAN+rVV10": {"before": {"whole_slab": [-5.87, -3.91], "upper_half": [-5.87, -3.91]}, "after": {"whole_slab": [-6.29, -5.17], "upper_half": [-6.29, -4.01]}}, "HSE06": {"before": {"whole_slab": [-6.27, -3.46], "upper_half": [-6.27, -3.46]}, "after": {"whole_slab": [-6.76, -4.89], "upper_half": [-6.76, -3.71]}}}, "rise_of_the_vacuum_level_over_the_held_atoms'_potential": {"r²SCAN+rVV10": 1.48, "RPBE": 1.49, "rev-vdW-DF2": 1.3, "HSE06": 1.65}}, "other_structures": {"others_that_r²SCAN+rVV10_relaxed_to_within_0.01_to_0.2_eV_a_cell": 0, "some_with_other_sites_or_bonds (which needn't be the next lowest)": [{"r²SCAN+rVV10_energy_above_this_one_eV_a_cell": 1.19, "added_atoms": "6 Br bonded to 1 Ga; 6 H bonded to 1 N. Broken bonds of the surface's own: 2. New ones: 2."}]}, "structure": {"about": "Relaxed in r²SCAN+rVV10, in Cartesian Å, and without its 48 deepest atoms.", "cell": [[10.845, 0.0, 0.0], [-4.937, 9.095, 0.0], [0.0, 0.0, 29.0]], "added": ["Br 3.00 4.45 13.47", "Br 8.27 1.41 13.47", "Br -2.25 7.47 13.47", "Br 0.97 8.20 13.32", "Br 6.23 5.17 13.32", "Br 0.65 2.14 13.32", "H 4.34 1.99 12.09", "H -0.92 5.02 12.09", "H 4.67 8.05 12.09", "H 1.55 0.47 11.96", "H 7.14 3.50 11.96", "H 1.87 6.53 11.96"], "others": ["Ga 0.19 2.99 11.21", "Ga 5.77 6.02 11.21", "Ga 0.51 9.05 11.21", "Ga 2.95 4.56 11.17", "Ga 8.21 1.53 11.17", "Ga -2.31 7.59 11.17", "N -0.75 4.71 11.13", "N 4.84 7.74 11.13", "N 4.51 1.68 11.12", "N 1.71 0.18 10.99", "N 7.29 3.22 10.99", "N 2.03 6.25 10.99", "N 1.87 3.24 10.24", "N 4.64 4.75 10.24", "N 9.91 1.72 10.24", "N -3.40 6.27 10.24", "N 7.13 0.21 10.24", "N -0.62 7.78 10.24", "Ga 5.56 3.05 10.22", "Ga -2.47 4.58 10.22", "Ga 10.82 0.01 10.22", "Ga 2.79 1.55 10.22", "Ga 3.12 7.61 10.22", "Ga 0.30 6.08 10.22", "Ga 4.35 5.31 8.40", "Ga 6.81 0.77 8.40", "Ga -1.24 2.28 8.40", "Ga 1.55 3.80 8.40", "Ga 7.14 6.83 8.40", "Ga -0.91 8.35 8.40", "N 5.87 2.47 8.39", "N -2.16 4.00 8.39", "N 6.20 8.54 8.39", "N 3.10 0.97 8.39", "N 3.43 7.03 8.39", "N 0.61 5.51 8.39", "Ga 6.97 3.80 7.49", "Ga 1.71 6.83 7.49", "Ga 1.39 0.77 7.49", "N 6.05 5.51 7.48", "N 0.79 8.54 7.48", "N 0.46 2.48 7.48", "N -2.01 7.03 7.48", "N 8.51 0.97 7.48", "N 3.25 4.00 7.48", "Ga -1.08 5.32 7.48", "Ga 4.18 2.29 7.48", "Ga 4.50 8.35 7.48"]}, "run_times": ["r²SCAN+rVV10 relaxation of the starting surface in our DFT code, with other functionals' single points (96 atoms): 776 s on 16 vCPUs (AMD EPYC).", "r²SCAN+rVV10 relaxations of a gas in our DFT code, with other functionals' single points, 3 runs (2 to 4 atoms): 56 to 320 s each on 8 vCPUs (AMD EPYC, Intel Xeon).", "relaxations with the treatment undone, on the learned potential PET-MAD-S (1.6): 32 s on 16 vCPUs (AMD EPYC 9755).", "HSE06 single points in our DFT code, from r²SCAN+rVV10's states, 2 runs (96 to 108 atoms): 29 to 77 s each on one H100.", "basin hopping on the learned potentials PET-MAD-XS and PET-MAD-S (1.6), 4 runs (108 atoms): 2,176 to 2,996 s each on 16 vCPUs (AMD EPYC, Intel Xeon).", "r²SCAN+rVV10 relaxations of a coverage's candidates in our DFT code, with other functionals' single points (108 atoms): 1,110 s on 16 vCPUs (AMD EPYC).", "relaxations with a learned potential, and not DFT, 5 runs (108 atoms): 1 s each on one shared H100.", "r²SCAN+rVV10 relaxations of the surfaces that products leave behind, in our DFT code, with other functionals' single points (104 atoms): 1,418 s on 16 vCPUs (Intel Xeon)."]}